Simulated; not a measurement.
{"formula": "MnFe2(PO4)2·2H2O", "space_group": "P-1", "property": "band gap", "method": {"name": "HSE06, without phonons or spin–orbit coupling", "program": "dft", "known_error": "In our tests on 44 magnetic insulators of 3d metals, HSE06 missed the measured gap, mostly an edge of absorption, by 0.7 eV on average, and was usually too wide."}, "notes": ["Whether the gap is direct is judged in the zone of the magnetic cell, which is twice as large as the crystal's primitive cell and folds its bands.", "Excitations within a partly filled d shell can absorb light far below this gap.", "The remaining notes are on the crystal's structure and ground state.", "r²SCAN+U can choose the wrong magnetic order, or give one to a crystal that really has none."], "values": {"band_gap_eV": 4.04, "gap_type": "indirect", "least_direct_gap_eV": 4.1, "sizes_of_the_largest_moments_within_atomic_spheres_μB": {"Mn": 4.26, "Fe": 3.47}}, "structure": {"cell": {"a": 5.475, "b": 5.63, "c": 6.249, "alpha": 99.87, "beta": 94.83, "gamma": 109.43}, "sites": [["Mn", "1a", 0, 0, 0], ["Fe", "2i", 0.3902, 0.728, 0.7693], ["H", "2i", 0.0355, 0.8074, 0.5454], ["H", "2i", 0.2653, 0.0776, 0.6259], ["P", "2i", 0.2547, 0.6257, 0.2451], ["O", "2i", 0.0212, 0.4163, 0.7009], ["O", "2i", 0.1326, 0.9399, 0.6788], ["O", "2i", 0.2836, 0.3724, 0.1281], ["O", "2i", 0.3145, 0.8277, 0.0929], ["O", "2i", 0.4631, 0.7346, 0.4526]], "relaxed_in": "r²SCAN+U (U = 1.7 eV on Mn and 2.5 eV on Fe)", "starting_structure": "a calculated one from the Open Quantum Materials Database"}, "ground_state": {"method": "r²SCAN+U", "program": "dft", "energy_above_hull_meV_per_atom": 25, "band_gap_eV": 3.35, "magnetic_order": "antiferromagnetic"}, "run_times": {"this_property": ["HSE06 single point with band energies (38 atoms, 18 k-points, bands at 7 k-points, spin-polarised): 90 s on 16 vCPUs (Intel Xeon)."]}}